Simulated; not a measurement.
{"film": "amorphous SiOₓ with x = 1.5", "guest": "Au", "method": "Plane-wave PAW DFT in our DFT code, at Γ, in fixed periodic cells with one added atom of the guest. Many starts were proposed by a learned potential, and r²SCAN found every structure here, with a cutoff of 330 eV, coarse grids and a held total spin. Energies are single points at those structures, with a free spin and the program's search for lower electronic states, in r²SCAN, r²SCAN+rVV10 and PBEsol at 570 eV, and in HSE06 and DD-PBE0 at 510 eV. (The cutoffs are smooth, and the program's warnings quote their upper ends, 10% higher.) Another method may prefer another site, spin or path than r²SCAN's. DD-PBE0 is PBE0 with 1/ε∞ of exact exchange, here 0.39. A full shell with a wide gap was tested for a magnetic state only in r²SCAN. There is no spin–orbit coupling, and no thermal or zero-point term. A cell's highest filled and lowest empty Kohn–Sham levels are given where they lie at the guest, shifted for its images, which can put them outside the gap.", "cells": "The film is modelled by 5 periodic cells, with no surface, which were chosen from 12 for a low energy and a wide gap. Each was built from chosen groups, with no dangling bond, by Wooten, Winer and Weaire's bond switching on our own rough springs, at a chosen 2.2 g/cm³, so its chemistry is assumed, and a deposited film has more defects. The learned potential PET-MAD-S 1.6 then relaxed each, with or without a brief anneal, and kept whichever of 60 or more local disturbances lowered it, and r²SCAN+rVV10 relaxed it to zero stress. This record uses 2 of them.", "check_against_measurements": "We found no measured energy of solution or charge level to check these against. Ten ions' bonds in silica, two silicate glasses and As₂Se₃ were a mean of 3.7% from those in X-ray absorption, and mostly too long, which missed our mark of 3%. The measured ions have compensating charges nearby, which these lack, and six are in a glass of another composition.", "known_errors": "Cells scatter by a median 0.14 eV, and in 10 trials another seed's first search moved the stablest energy by a mean of 0.15 eV (each about 6% of a typical one), and at worst by 0.65 eV. In cells four times as large, 9 energies at charge +1 moved by a mean of 0.02 eV (about 1%), 16 at +2 by 0.10 eV (2%), and 10 at higher charges by 0.25 eV (5%), and at worst by 0.53 eV. About a tenth of charged sites have a potential that is centred away from the guest, and can be further off. VASP's r²SCAN, at the same structures, differed from 21 energies of solution by a mean of 0.04 eV (1.5%). A search twice as hard found a site over 0.1 eV lower for 16 of 81 charges, and ended that much higher for 3. Real films have rarer and deeper sites, and other defects, than a few small cells do, and their density may differ.", "film_alone": {"atoms_in_a_cell": {"Si": 44, "O": 66}, "density_g_per_cm3": 2.22, "r²SCAN_permittivity_at_Γ_as_a_median_of_three_cells": {"static": 4.45, "optical": 2.58}, "gap_at_Γ_eV": {"r²SCAN": 3.25, "r²SCAN+rVV10": 3.2, "PBEsol": 2.83, "HSE06": 4.02, "DD-PBE0": 5.84}}, "definitions": "An energy of solution is that of moving one atom from its own crystal (fcc Au, relaxed in each semilocal method on a dense mesh), or from the vacuum, to the lowest site found in a cell. Any electrons go to or from the middle of that method's gap. A real contact sets another Fermi level, and each eV higher adds the charge × 1 eV, so a negative energy needn't mean that the metal dissolves. A charge is the whole cell's, and needn't be the guest's oxidation state. Its images are corrected by Kumagai and Oba's scheme. Charges from −1 to +3 were tried. A learned potential relaxed over 100 starts in a cell, in its voids and its bonds, and at each charge r²SCAN relaxed the lowest few and some others. The guest replaces no atom, so a slow reaction with the film could end lower. A charge has values only if r²SCAN leaves no loose electron, hole or spin in the film in at least half of the cells, though the film's own bonds may take up or give a pair of electrons. A level under 0 or over the gap lies in a band. Two of the film's atoms count as bonded up to 0.33 Å over their covalent radii's sum, unless both are Si, Ge, B or P and they share two or more N, O or C neighbours. A bond is listed as broken or made only if their distance also changes by over 0.5 Å, and a metal's contacts with metals, Si or Ge aren't listed.", "stablest_charge_at_mid-gap": {"r²SCAN": "+1", "r²SCAN+rVV10": "+1", "PBEsol": "−1", "HSE06": "+1", "DD-PBE0": "+1"}, "its_mean_energy_of_solution_eV": {"from_its_crystal": {"r²SCAN": 1.98, "r²SCAN+rVV10": 1.97, "PBEsol": 2.07}, "from_the_free_atom": {"r²SCAN": -1.45, "r²SCAN+rVV10": -1.85, "PBEsol": -1.67, "HSE06": -0.77, "DD-PBE0": -0.67}}, "references'_moments_μB": {"the_free_atom": 1.0}, "mean_charge_levels_over_the_valence_edge_eV": {"r²SCAN": {"+3/+2": -1.0, "+2/+1": -0.73, "+1/−1": 1.66}, "r²SCAN+rVV10": {"+3/+2": -1.01, "+2/+1": -0.72, "+1/−1": 1.67}, "PBEsol": {"+3/+2": -1.17, "+2/+1": -0.76, "+1/−1": 1.4}, "HSE06": {"+3/+2": -0.57, "+2/+1": -0.37, "+1/−1": 2.12}, "DD-PBE0": {"+3/+2": 0.33, "+2/+1": 0.52, "+1/−1": 3.16}}, "methods_agree_on": {"the_stablest_charge": false, "the_sign_from_its_crystal": true, "the_sign_from_the_free_atom": true}, "by_charge": {"−1": {"mean_from_its_crystal_eV": {"r²SCAN": 2.07, "r²SCAN+rVV10": 2.1, "PBEsol": 2.07}, "mean_from_the_free_atom_eV": {"r²SCAN": -1.36, "r²SCAN+rVV10": -1.72, "PBEsol": -1.67, "HSE06": -0.55, "DD-PBE0": -0.19}, "r²SCAN_lowest_sites": {"cell 1": {"from_its_crystal_eV": 2.35, "charge_correction_in_that_eV": 0.36, "film's_bonds_changed": "none", "neighbours_Å": "Si 2.69, Si 2.71, Si 2.77", "cell's_moment_μB": 0, "highest_filled_level": {"over_the_film's_valence_edge_eV": 2.08, "share_on_the_guest": 0.41}, "atoms_within_3.6_Å_of_the_guest_xyz": "Si -1.86 1.03 -1.64; Si 0.32 1.66 -2.12; Si -1.96 -1.27 -1.50; O 2.70 0.45 0.75; O -2.28 -2.08 -0.08; O -2.48 1.83 -0.33; O -0.75 -2.04 -2.29; Si 1.85 -0.05 -2.75; O 3.01 -0.53 -1.67; Si 3.43 -0.69 -0.13"}, "cell 2": {"from_its_crystal_eV": 1.78, "charge_correction_in_that_eV": 0.36, "film's_bonds_changed": "none", "neighbours_Å": "Si 2.60, Si 2.78, Si 3.00", "cell's_moment_μB": 0, "atoms_within_3.6_Å_of_the_guest_xyz": "Si -2.22 -0.64 1.18; Si 2.68 -0.68 0.33; O 2.64 -0.05 -1.22; O -2.28 1.01 1.51; Si 2.07 0.88 1.98; O -2.96 -1.12 -0.24; O 0.59 -2.69 1.82; O 0.92 0.54 3.13; Si -0.95 -2.32 2.19; Si 1.88 -2.81 0.84"}}}, "+1": {"mean_from_its_crystal_eV": {"r²SCAN": 1.98, "r²SCAN+rVV10": 1.97, "PBEsol": 2.1}, "mean_from_the_free_atom_eV": {"r²SCAN": -1.45, "r²SCAN+rVV10": -1.85, "PBEsol": -1.63, "HSE06": -0.77, "DD-PBE0": -0.67}, "r²SCAN_lowest_sites": {"cell 1": {"from_its_crystal_eV": 2.08, "charge_correction_in_that_eV": 0.33, "film's_bonds_changed": {"broken": {"Si–Si": 2, "Si–O": 1}, "made": {"Si–O": 1}}, "neighbours_Å": "Si 2.29, Si 2.36, O 2.39", "cell's_moment_μB": 0, "lowest_empty_level": {"over_the_film's_valence_edge_eV": 1.87, "share_on_the_guest": 0.3}, "atoms_within_3.6_Å_of_the_guest_xyz": "Si -0.47 1.06 -1.97; Si -2.06 -1.07 -0.39; O 1.67 -1.09 1.31; O -1.87 -1.55 1.15; O 0.34 0.43 2.92; O 1.00 1.09 -2.67; O 1.59 -1.50 -2.27; O -1.15 2.49 -1.75; O -1.44 0.17 -2.93; Si 1.64 -0.52 2.87; O -2.09 2.59 0.78"}, "cell 2": {"from_its_crystal_eV": 1.88, "charge_correction_in_that_eV": 0.2, "film's_bonds_changed": {"broken": {"Si–Si": 1}, "made": {"Si–O": 1}}, "neighbours_Å": "Si 2.28, O 2.48", "cell's_moment_μB": 0, "atoms_within_3.6_Å_of_the_guest_xyz": "Si -1.86 -0.48 1.23; O 2.38 -0.20 -0.67; Si 2.61 -0.78 0.90; Si 1.90 0.83 2.51; O -2.40 0.85 2.03; O 1.26 -0.15 -3.04; O -3.08 -1.14 0.34; O 0.37 -2.62 2.29; Si 2.70 -0.29 -2.29"}}}, "+2": {"mean_from_its_crystal_eV": {"r²SCAN": 4.33, "r²SCAN+rVV10": 4.29, "PBEsol": 4.28}, "mean_from_the_free_atom_eV": {"r²SCAN": 0.9, "r²SCAN+rVV10": 0.47, "PBEsol": 0.55, "HSE06": 1.61, "DD-PBE0": 1.73}, "r²SCAN_lowest_sites": {"cell 1": {"from_its_crystal_eV": 4.21, "charge_correction_in_that_eV": 1.15, "film's_bonds_changed": {"broken": {"Si–Si": 1, "Si–O": 1}, "made": {"Si–O": 2}}, "neighbours_Å": "Si 2.25, O 2.35, Si 2.88, Si 2.94", "cell's_moment_μB": 1.0, "guest's_Hirshfeld_moment_μB": 0.17, "atoms_within_3.6_Å_of_the_guest_xyz": "Si 0.40 -1.80 -1.29; O -0.19 1.40 1.87; Si -1.53 -1.62 1.82; O -1.09 2.36 -1.23; O -2.78 0.76 0.14; Si -2.82 -0.85 0.05; O 0.71 -3.00 -0.23; Si -0.98 0.38 2.91; O 3.06 -0.20 1.26; O -0.67 -2.36 -2.37; Si -2.61 2.10 -0.80; Si 1.09 2.44 2.19; Si 2.31 -0.91 -2.44; O -2.93 -1.46 -1.42"}, "cell 2": {"from_its_crystal_eV": 4.45, "charge_correction_in_that_eV": 1.15, "film's_bonds_changed": {"broken": {"Si–Si": 2}, "made": {"Si–O": 1}}, "neighbours_Å": "Si 2.37, Si 2.46, Si 2.53", "cell's_moment_μB": 1.0, "guest's_Hirshfeld_moment_μB": 0.18, "lowest_empty_level": {"over_the_film's_valence_edge_eV": -0.73, "share_on_the_guest": 0.19}, "atoms_within_3.6_Å_of_the_guest_xyz": "Si 1.06 1.00 1.87; Si 2.14 -1.19 -0.30; Si -2.44 -0.57 0.37; O 2.25 -0.90 -1.88; O -0.15 -2.73 1.45; O 0.10 0.60 3.11; O -3.06 0.79 1.06; Si 1.03 -3.15 0.42; Si -1.73 -2.43 1.85; O 2.55 0.56 2.35; Si 1.49 3.09 0.93"}}}, "+3": {"mean_from_its_crystal_eV": {"r²SCAN": 6.96, "r²SCAN+rVV10": 6.9, "PBEsol": 6.87}, "mean_from_the_free_atom_eV": {"r²SCAN": 3.53, "r²SCAN+rVV10": 3.09, "PBEsol": 3.14, "HSE06": 4.19, "DD-PBE0": 4.32}, "r²SCAN_lowest_sites": {"cell 1": {"from_its_crystal_eV": 6.47, "charge_correction_in_that_eV": 2.41, "film's_bonds_changed": {"broken": {"Si–Si": 2, "Si–O": 1}, "made": {"Si–O": 2}}, "neighbours_Å": "Si 2.31, Si 2.33, O 2.58", "cell's_moment_μB": 0, "atoms_within_3.6_Å_of_the_guest_xyz": "Si -0.20 0.73 -2.18; Si -1.78 -1.39 -0.60; O 0.66 0.03 2.50; O -1.60 -1.93 0.91; O 2.02 -1.61 1.07; O -1.76 2.28 0.46; O 1.32 0.61 -2.76; O -0.84 2.19 -2.08; O -1.14 -0.18 -3.15; Si 1.97 -0.95 2.57; O -3.30 -0.86 -0.81; O 1.60 -2.01 -2.43"}, "cell 2": {"from_its_crystal_eV": 7.44, "charge_correction_in_that_eV": 2.65, "film's_bonds_changed": {"broken": {"Si–Si": 2}, "made": {"Si–O": 1}}, "neighbours_Å": "Si 2.39, Si 2.50, Si 2.87", "cell's_moment_μB": 0, "lowest_empty_level": {"over_the_film's_valence_edge_eV": -1.58, "share_on_the_guest": 0.21}, "atoms_within_3.6_Å_of_the_guest_xyz": "Si 0.86 0.94 2.03; Si 2.00 -1.47 -0.32; Si -2.71 -0.78 0.51; O 2.11 -1.13 -1.88; O -0.30 -2.85 1.51; O -0.11 0.46 3.22; O -3.09 0.69 1.03; O 2.35 0.42 2.40; Si 1.31 2.99 0.99; Si 0.84 -3.35 0.47; O -0.02 3.50 0.23; O 0.31 -0.30 -3.55; O 2.49 2.58 -0.04"}}}}, "charges_with_no_value": {"0": "In r²SCAN much of the spin lies in the film, away from the guest, in most or all of the cells."}, "doubts": ["Some of these results are doubtful; see the notes after them."], "notes_on_the_results": {"doubts": ["No lower charge than the stablest was tried.", "The search found the cell lower at mid-gap at charge 0, which has no value."]}, "run_times": ["the guest's starting places, by geometry alone, 2 runs: 8 s each on 4 vCPUs (AMD EPYC 9755).", "relaxations with a learned potential, and not DFT, 20 runs (111 atoms): 4 to 29 s each on one shared H100.", "relaxations at each charge, in r²SCAN at the searches' cutoff, in our DFT code, 2 runs (111 atoms): 125 to 131 s each on one H100.", "single points in r²SCAN, then r²SCAN+rVV10, then PBEsol, with the search for lower states, in our DFT code, 10 runs (110 to 111 atoms): 56 to 259 s each on 8 vCPUs (AMD EPYC, AMD EPYC 9755).", "single points in HSE06, then DD-PBE0, with the search for lower states, in our DFT code, 2 runs (110 atoms): 13 to 14 s each on one H200.", "relaxations at each charge, in r²SCAN at the searches' cutoff, in our DFT code (111 atoms): 690 s on 4 vCPUs (AMD EPYC 9755).", "single points in HSE06, then DD-PBE0, with the search for lower states, in our DFT code, 4 runs (111 atoms): 228 to 684 s each on 16 vCPUs (AMD EPYC 9755, Intel Xeon 6975P-C, Intel Xeon Platinum 8488C).", "relaxations of the film with the guest taken out, in r²SCAN at the searches' cutoff, in our DFT code, 2 runs (110 atoms): 335 to 350 s each on 4 vCPUs (AMD EPYC 9755).", "single points in r²SCAN, with the search for lower states, in our DFT code, 2 runs (110 atoms): 128 to 210 s each on 8 vCPUs (AMD EPYC 9755).", "single points in HSE06, then DD-PBE0, with the search for lower states, in our DFT code, 4 runs (111 atoms): 15 to 32 s each on one H100.", "the free atom in r²SCAN, in our DFT code (1 atoms): 26 s on 8 vCPUs (AMD EPYC).", "the free atom in r²SCAN+rVV10, in our DFT code (1 atoms): 33 s on 8 vCPUs (AMD EPYC).", "the free atom in PBEsol, in our DFT code (1 atoms): 16 s on 8 vCPUs (AMD EPYC).", "the free atom in HSE06, in our DFT code (1 atoms): 22 s on 8 vCPUs (AMD EPYC).", "the free atom in DD-PBE0, in our DFT code (1 atoms): 54 s on 8 vCPUs (AMD EPYC 9755).", "the guest's own crystal, relaxed in r²SCAN, in our DFT code (1 atoms): 10 s on 8 vCPUs (AMD EPYC).", "the guest's own crystal, relaxed in r²SCAN+rVV10, in our DFT code (1 atoms): 11 s on 8 vCPUs (AMD EPYC).", "the guest's own crystal, relaxed in PBEsol, in our DFT code (1 atoms): 8 s on 8 vCPUs (AMD EPYC)."]}